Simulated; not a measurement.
{"formula": "SrMg9Zn3", "space_group": "C2/m", "property": "relaxed structure and formation energy", "method": {"name": "r²SCAN", "program": "dft", "known_error": "On alloys and other crystals with few anions or none in our tests, it missed measured formation enthalpies by 0.05 eV per atom and volumes by 1.5% on average. Its competing phases and elements may have used any of our builds. Put on one zero, their energies agreed within 0.13 meV per atom in nine of ten, but about one magnetic run in fifty ended in another state."}, "notes": ["A learned potential took the relaxation's first steps, and DFT finished it. No distortion of lower symmetry was looked for, except any that an order of spins or orbitals brings, so the crystal may be unstable against one.", "The hull is built from a list of measured and predicted phases of these elements, in the same method. Most of those were relaxed by a learned potential and then loosely by DFT, which in a few left the potential's cell as it was.", "The states at the Fermi level are averaged over about 0.1 eV.", "A label such as Mg1 counts that element's sites, in the structure's order.", "The formation energy is relative to fcc Sr (ferromagnetic in r²SCAN, unlike the real metal; the moments lower that metal by about 8 meV per Sr atom), hcp Mg and hcp Zn.", "Our list of phases has no other structure of this formula, so none was compared."], "structure": {"cell": {"a": 5.617, "b": 14.251, "c": 7.538, "beta": 110.44}, "sites": [["Sr", "2a", 0, 0, 0], ["Mg", "2c", 0, 0, 0.5], ["Mg", "8j", 0.0978, 0.3883, 0.2145], ["Mg", "8j", 0.1668, 0.1794, 0.3437], ["Zn", "2d", 0, 0.5, 0.5], ["Zn", "4e", 0.25, 0.25, 0]], "relaxed_in": "r²SCAN", "before_relaxation": {"source": "a calculated one from the Alexandria database", "space_group": "C2/m", "cell": {"a": 5.725, "b": 14.245, "c": 7.593, "beta": 111.18}, "sites": [["Sr", "2a", 0, 0, 0], ["Mg", "2c", 0, 0, 0.5], ["Mg", "8j", 0.0986, 0.388, 0.2142], ["Mg", "8j", 0.1697, 0.1795, 0.3432], ["Zn", "2d", 0, 0.5, 0.5], ["Zn", "4e", 0.25, 0.25, 0]]}}, "values": {"formation_energy_eV_per_atom": -0.094, "energy_above_hull_meV_per_atom": 12, "cohesive_energy_eV_per_atom": 1.76, "band_gap_eV": 0.0, "states_at_fermi_level_per_eV_per_atom": 0.36, "unenhanced_sommerfeld_coefficient_mJ_per_K2_per_mol_of_atoms": 0.86, "density_g_per_cm3": 2.95, "volume_Å3_per_atom": 21.74, "magnetic_order": "none", "dimensions_of_bonding": 3, "is_polar": false, "nearest_neighbours_Å": {"Mg–Zn": 2.81, "Zn–Zn": 2.81, "Sr–Mg": 3.53}, "neighbours": {"Sr": "14 Mg at 3.53 to 3.77 Å and 6 Zn at 3.83 Å", "Mg1": "2 Zn at 2.81 Å, 8 Mg (4 at 2.98 and 4 at 3.09 Å) and 2 Sr at 3.77 Å [icosahedron]", "Mg2": "3 Zn (1 at 2.85, 1 at 2.86 and 1 at 2.88 Å), 7 Mg at 2.98 to 3.27 Å and 2 Sr at 3.55 and 3.58 Å [distorted icosahedron]", "Mg3": "3 Zn (1 at 2.96, 1 at 2.99 and 1 at 3.14 Å), 10 Mg at 2.99 to 3.66 Å and 1 Sr at 3.53 Å", "Zn1": "10 Mg (2 at 2.81, 4 at 2.88 and 4 at 3.14 Å) and 2 Sr at 3.83 Å [icosahedron]", "Zn2": "2 Zn at 2.81 Å, 8 Mg at 2.85 to 2.99 Å and 2 Sr at 3.83 Å [icosahedron]"}, "lowest_mixture_of_other_formulas": [{"formula": "SrMg9Zn2", "space_group": "I4_1/amd", "share_of_atoms": 0.875, "formation_energy_eV_per_atom": -0.096, "structure_is_from": "Alexandria"}, {"formula": "MgZn2", "space_group": "P6_3/mmc", "share_of_atoms": 0.097, "formation_energy_eV_per_atom": -0.165, "structure_is_from": "the Materials Project"}, {"formula": "SrMgZn5", "space_group": "Pnma", "share_of_atoms": 0.028, "formation_energy_eV_per_atom": -0.232, "structure_is_by_analogy": true}], "energy_above_that_mixture_meV_per_atom": 12}, "notes_on_the_results": {"notes": ["The relaxed crystal is itself among the listed phases, one from Alexandria.", "No moments survive from a start with parallel spins."]}, "run_times": {"relaxation_and_ground_state": ["The learned potential PET-MAD, first guess at the structure, which DFT may not use (13 atoms): 12 s on 4 vCPUs (AMD EPYC).", "r²SCAN single point (13 atoms, 36 k-points, spin-polarised): 20 s on 4 vCPUs (AMD EPYC).", "r²SCAN single point, 3 runs (13 atoms): from 7 s (160 k-points, light settings) to 22 s (375 k-points) on 16 vCPUs (AMD EPYC), summing to 42 s.", "r²SCAN relaxation (13 atoms, 160 k-points, 4 steps): 12 s on 16 vCPUs (AMD EPYC).", "r²SCAN single point with band energies (13 atoms, 192 k-points, bands at 243 k-points): 16 s on 16 vCPUs (AMD EPYC).", "Together these used 21 vCPU-minutes."]}}